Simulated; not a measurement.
{"guest": "P", "face": "IrAl(110)", "about": "P in place of Ir, from the face inwards. That bears on whether it gathers at the face of a growing film of IrAl, or is buried in it. The face was cut from the crystal with a = 3.01 Å, with Al and Ir outermost.", "method": "Plane-wave PAW DFT in VASP 6.6.1, with its usual datasets at 450 eV. rev-vdW-DF2 made the structures, from the proposals of the learned potential PET-MAD. RPBE, BEEF-vdW and r²SCAN+rVV10 are single points on those, with all lengths scaled to each one's own lattice. The face is an ideal one, in a small cell with no other defect, and energies are electronic unless they say otherwise. The slab is Al24Ir24, 10.8 Å thick with its lowest 16 atoms held, in a cell of 0.51 nm² by 24.1 Å. Its k-mesh is 3×3 for structures and 5×5 for energies, which are extrapolated from a Gaussian smearing of 0.2 eV, and have a dipole correction. The slab's runs have no spin, and each state was tested for a magnet from one start in rev-vdW-DF2. Against rev-vdW-DF2's, lengths are +0.8% in RPBE, +0.5% in BEEF-vdW, -0.5% in r²SCAN+rVV10. The guest is counted from PH3 less 3/2 H2, in the gas, and the atom that it replaces from solid Ir, which needn't be in equilibrium with this compound.", "search": "One Ir atom was replaced in each of 3 of its planes. At each site, PET-MAD relaxed 32 starts up to 1.5 Å off the site, and DFT the lowest one or two that stayed within 2.4 Å of it and left the other atoms on theirs. Any structure in which whole planes of the film had slid was set aside, even if lower, since these values are for the unfaulted film. The guest may be lower between the atoms, on top of the face, or where a neighbour has filled the site, none of which is sought here, and nor is any barrier.", "known_errors": ["Our check against measurements, mostly quoted ones, had only lone atoms in pure metals, with no halogen and only two on a lattice site. It added the interstitials' zero-point energies. For the deepest H's energy against the enthalpy of solution in the bulk, in 14 cases (H), rev-vdW-DF2 was off by a mean 0.11 eV (24% of their mean size), and by 21% in the changes between them, which met our mark. The first figure is 42% in RPBE, 52% in BEEF-vdW and 23% in r²SCAN+rVV10. For the face's state against the deepest, beside the enthalpy of segregation, in 15 cases (C, S, Si and H), rev-vdW-DF2 was off by a mean 0.29 eV (23% of their mean size), and by 56% in the changes between them, which missed our mark. The first figure is 25% in RPBE, 25% in BEEF-vdW and 30% in r²SCAN+rVV10. Those on a lattice site were off by 0.70 eV (50%) and 0.75 eV (79%), against measurements that we had marked beforehand as weak.", "In random samples, the differences between a case's states and tops moved by a mean 0.01 eV (1% of their mean size) and at most 0.10 eV, in 174 cases, with two more k-points each way in rev-vdW-DF2. Lone atoms' formation energies then moved by a mean 0.01 eV (1% of their mean size) and at most 0.14 eV, in 171 cases. The Bader charges' grid wasn't tested.", "Our DFT code, a second code with its own datasets, differed on the energies between states and tops by a mean 0.02 eV (1% of their mean size) and at most 0.14 eV, in 122 cases, and in r²SCAN+rVV10 by a mean 0.02 eV (1% of their mean size) and at most 0.15 eV, in 122 cases. It didn't repeat the formation energies.", "On lattice sites, a larger slab moved those differences in rev-vdW-DF2 by a mean 0.11 eV (13% of their mean size) and at most 0.53 eV, in 18 cases, and the formation energies by a mean 0.09 eV (5% of their mean size) and at most 0.59 eV, in 20 cases.", "Between the atoms, a larger slab moved those differences in rev-vdW-DF2 by a mean 0.08 eV (4% of their mean size) and at most 0.37 eV, in 9 cases, and the formation energies by a mean 0.05 eV (4% of their mean size) and at most 0.20 eV, in 9 cases.", "With three times the starts, on the same potential, 1 of 119 states and 1 of 15 tops were new or over 0.05 eV lower."], "sites": [{"site_under_the_outermost_atoms_Å": 0.3, "the_guest_lies": "beside or over the vacancy, rather than in it", "formation_energy_eV": {"rev-vdW-DF2": 0.66, "RPBE": 1.12, "BEEF-vdW": 0.97, "r²SCAN+rVV10": 0.94, "range": "0.46 eV, 50% of their mean size", "signs": "agree"}, "energy_over_that_at_4.4_Å_eV": {"rev-vdW-DF2": -2.22, "RPBE": -2.2, "BEEF-vdW": -2.17, "r²SCAN+rVV10": -2.61, "range": "0.44 eV, 19% of their mean size", "signs": "agree"}, "in_rev-vdW-DF2": {"move_off_the_site_Å": 2.01, "height_over_the_clean_face's_outermost_atoms_Å": 1.28, "nearest_neighbours_Å": {"Ir": [2.28], "Al": [2.54, 2.54]}, "bader_charge_e": -0.71, "largest_move_of_a_film_atom_Å": 0.16, "it_and_its_neighbours_Å": "P 0.00 0.00 1.28; Ir -1.41 1.00 -0.19; Al -1.39 -1.67 -0.02; Al 1.11 1.87 -0.02"}}, {"site_under_the_outermost_atoms_Å": 2.3, "the_guest_lies": "beside or over the vacancy, rather than in it", "formation_energy_eV": {"rev-vdW-DF2": 1.9, "RPBE": 2.41, "BEEF-vdW": 2.25, "r²SCAN+rVV10": 2.45, "range": "0.55 eV, 24% of their mean size", "signs": "agree"}, "energy_over_that_at_4.4_Å_eV": {"rev-vdW-DF2": -0.98, "RPBE": -0.91, "BEEF-vdW": -0.88, "r²SCAN+rVV10": -1.1, "range": "0.22 eV, 23% of their mean size", "signs": "agree"}, "in_rev-vdW-DF2": {"move_off_the_site_Å": 0.99, "height_over_the_clean_face's_outermost_atoms_Å": -1.5, "nearest_neighbours_Å": {"Ir": [2.39, 2.39, 2.53], "Al": [2.5, 2.56, 2.56, 2.71]}, "bader_charge_e": -0.61, "largest_move_of_a_film_atom_Å": 0.71, "it_and_its_neighbours_Å": "P 0.00 0.00 -1.50; Ir -1.47 -1.42 -0.25; Ir 0.85 1.86 -0.25; Al 1.12 -0.79 0.59; Ir 1.97 -1.39 -2.26; Al -0.44 -2.39 -2.31; Al 2.11 1.21 -2.31; Al -1.74 1.23 0.18"}}, {"site_under_the_outermost_atoms_Å": 4.4, "the_guest_lies": "in the site", "formation_energy_eV": {"rev-vdW-DF2": 2.89, "RPBE": 3.32, "BEEF-vdW": 3.13, "r²SCAN+rVV10": 3.55, "range": "0.66 eV, 20% of their mean size", "signs": "agree"}, "in_rev-vdW-DF2": {"move_off_the_site_Å": 0.49, "height_over_the_clean_face's_outermost_atoms_Å": -4.01, "nearest_neighbours_Å": {"Al": [2.45, 2.57, 2.57, 2.59, 2.75, 2.75, 2.78, 2.97], "Ir": [2.64, 2.64, 2.71]}, "bader_charge_e": -0.95, "largest_move_of_a_film_atom_Å": 0.28, "it_and_its_neighbours_Å": "P 0.00 0.00 -4.01; Al 1.15 -0.82 -2.01; Al -0.23 -2.53 -4.43; Al 2.31 1.06 -4.43; Al -1.47 1.04 -2.14; Ir 1.03 1.78 -2.35; Ir -1.34 -1.56 -2.35; Ir 2.20 -1.55 -4.37; Al -0.21 2.71 -4.41; Al -2.62 -0.71 -4.41; Al 0.99 -0.70 -6.51; Al -1.38 0.98 -6.46"}}], "run_times": ["rev-vdW-DF2 single points on a crystal at several volumes in VASP, 2 runs (1 to 2 atoms): 359 to 395 s each on 16 vCPUs (AMD EPYC).", "RPBE single points on a crystal at several volumes in VASP, 2 runs (1 to 2 atoms): 24 to 35 s each on 16 vCPUs (AMD EPYC).", "BEEF-vdW single points on a crystal at several volumes in VASP, 2 runs (1 to 2 atoms): 226 to 438 s each on 16 vCPUs (AMD EPYC, Intel Xeon).", "r²SCAN+rVV10 single points on a crystal at several volumes in VASP, 2 runs (1 to 2 atoms): 80 to 107 s each on 16 vCPUs (AMD EPYC).", "a search with the learned potential PET-MAD, 4 runs (48 atoms): 35 to 55 s each on 16 vCPUs (AMD EPYC, Intel Xeon).", "rev-vdW-DF2 relaxation of a slab in VASP, with the learned potential PET-MAD choosing the steps, 6 runs (48 atoms): 250 to 588 s each on 16 vCPUs (AMD EPYC, Intel Xeon).", "rev-vdW-DF2 single point on a slab in VASP, with Bader's charges by critic2, 4 runs (48 atoms): 229 to 515 s each on 16 vCPUs (AMD EPYC, Intel Xeon).", "RPBE, BEEF-vdW and r²SCAN+rVV10 single points on a slab in VASP, 4 runs (48 atoms): 1,261 to 1,727 s each on 16 vCPUs (AMD EPYC).", "rev-vdW-DF2 test for spin in VASP, 4 runs (48 atoms): 475 to 798 s each on 16 vCPUs (AMD EPYC).", "rev-vdW-DF2 relaxation of a molecule, and its single points in four functionals, in VASP, 2 runs (2 to 4 atoms): 132 to 197 s each on 16 vCPUs (AMD EPYC)."]}